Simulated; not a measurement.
{"formula": "Hf3Bi2Te2", "space_group": "C2/m", "property": "orbital make-up of the electronic states", "method": {"name": "r²SCAN+rVV10, with Löwdin's projections of the states", "program": "our DFT code", "known_error": "In our tests on 61 crystals, our DFT code and VASP agreed within 0.05 eV on a centre and 1 point on a share nine times in ten, but another choice of orbitals often changes a share by 10 to 60% of itself, and typically moves a centre by 0.1 eV, or by 0.3 for an early metal's d and 0.7 for a metal's p."}, "notes": ["Our DFT code projects the states on free atoms' orbitals, made orthogonal by Löwdin's method, and our own script averages over energy, so counts and shares are approximate.", "A shell's centre is the mean energy of the middle 80% of its filled states, over all its element's atoms, and its marks are the means around their 10% and 90% points. Its count includes its share of the bonds, so a formally empty shell has one too.", "Energies are from the Fermi level, and states are counted down to −17 eV. A shell may have gaps between its marks, so its centre is a mean and needn't be a level. Weight in a distant band can pull a mark far out, and the centre too.", "Densities of states are of both spins, and are converged to about 5%, except beside narrow peaks and in dips. Those at the Fermi level are averaged over about 0.1 eV, so beside a steep edge they take in its tail.", "The rest of the states lies in shells that aren't named, such as most elements' outer s, or in no orbital, as between the atoms. Most metals' empty p shells aren't projected on, so their neighbours' counts and shares take in part of that weight.", "These states are calculated without spin–orbit coupling, which would split Bi 6p, Hf 5d and Te 5p."], "structure": {"cell": {"a": 13.956, "b": 3.972, "c": 7.07, "beta": 104.93}, "sites": [["Hf", "2a", 0, 0, 0], ["Hf", "4i", 0.2534, 0, 0.8074], ["Bi", "4i", 0.4055, 0, 0.203], ["Te", "4i", 0.1455, 0, 0.3675]], "relaxed_in": "r²SCAN+rVV10", "starting_structure": "a calculated one from the Alexandria database"}, "values": {"filled_shells": {"Hf 5d": {"electrons_per_atom": 3.0, "centre_eV": -2.58, "lower_mark_eV": null, "upper_mark_eV": -0.4}, "Bi 6s": {"electrons_per_atom": 1.7, "centre_eV": -11.25, "lower_mark_eV": -12.0, "upper_mark_eV": -7.9}, "Bi 6p": {"electrons_per_atom": 3.5, "centre_eV": -2.87, "lower_mark_eV": -5.1, "upper_mark_eV": -1.2}, "Te 5s": {"electrons_per_atom": 1.7, "centre_eV": -11.86, "lower_mark_eV": -12.8, "upper_mark_eV": -8.9}, "Te 5p": {"electrons_per_atom": 4.4, "centre_eV": -3.51, "lower_mark_eV": -5.4, "upper_mark_eV": -1.5}}, "states_at_the_fermi_level_per_eV_per_atom": 0.62, "mean_states_per_eV_per_atom_in_ranges_from_the_fermi_level": {"−1.5 to 0 eV": 0.42, "−0.3 to 0 eV": 0.48, "0 to 0.3 eV": 0.56, "0 to 1.5 eV": 0.51}, "shares_at_the_fermi_level_percent": {"Hf 5d": 74, "Bi 6p": 12, "Te 5p": 8, "Bi 6s": 1, "the rest": 5}, "states_at_the_fermi_level_per_eV_per_atom_of_its_element": {"Hf 5d": 1.07, "Bi 6s": 0.019, "Bi 6p": 0.26, "Te 5s": 0.007, "Te 5p": 0.17}}, "ground_state": {"method": "r²SCAN+rVV10", "program": "our DFT code", "energy_above_hull_meV_per_atom": 71, "magnetic_order": "none"}, "notes_on_the_results": {"notes": ["Part of Hf 5d lies far down, among the s bands, which pull its lower mark down to −7.8 eV, so that isn't given as a value.", "Within 1.5 eV of the Fermi level the density of states, per eV and atom and averaged over about 0.1 eV, is highest (0.81) at the lower end of that range. Within 1.5 eV of the Fermi level it is lowest (0.30) at −0.95 eV."]}, "run_times": {"this_property": ["Our DFT code, r²SCAN+rVV10 single point with density of states (7 atoms, 405 k-points, 2,890-point k-mesh for the density of states): 63 s on 16 vCPUs (AMD EPYC)."]}}